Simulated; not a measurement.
{"material": "amorphous Hf₅₁La₄₀Y₉ oxide", "family": "amorphous high-κ oxides", "design": {"base": "Hf", "second": "La", "second_percent": 40, "third": "Y", "third_percent": 9, "fourth": null, "fourth_percent": 0, "nitrogen": 0}, "nominal_atomic_percent": {"Hf": 18.51, "La": 14.52, "O": 63.7, "Y": 3.27}, "method": "One cell of this glass, which learned potentials quenched from the melt and DFT then relaxed. One cell's values scatter about the glass's. Springs kept the hot anions from pairing. So fast a quench leaves more disorder than a real glass has, and the composition may really crystallise or unmix. VASP then calculated the cells in r²SCAN+rVV10 at one k-point, without spin. A cell counts as relaxed if no force is over 0.15 eV/Å. A learned potential proposes how the ions follow a strain or a field, and directions in which it slides are pinned. That can leave one cell's modulus a fifth too high. The moduli are Voigt's averages, an upper bound. Neighbours are counted within 1.32 times the cation's usual distance to its three nearest anions, and their means are over the cations. The mean bond length averages each kind of bond's median. The formation energy is from the elements' crystals and molecules, whose runs had their own cutoff and k-meshes, with no correction. The electrons' responses are plain r²SCAN's. The spectrum is of independent electrons on a finer mesh, with the empty bands raised by HSE06's shift. Tauc's line is fitted where α is 30,000 to 200,000 per cm, and no gap is given where it ends well below the cells' lowest transitions. The index is at 633 nm, from ε∞ in a finite field, with that spectrum's dispersion.", "check_against_measurements": {"summary": "Against measurements on dense films and bulk glasses of oxides and oxynitrides, this method's mean error, and its root-mean-square error in a change, were: density 1% low and 5% (45 cases); Young's modulus 18% low and 21% (29 cases); index 1% high and 3% (34 cases); dielectric constant κ 3% low and 37% (76 cases); Tauc gap 13% low and 23% (31 cases, and 1 with no value). Over amorphous materials of all sorts, they were 1% high and 2% for 50 bond lengths, and 1% high and 13% for 53 coordination numbers. No formation energy or thermal conductivity was compared.", "properties": {"density": {"bar": "met", "least_change_taken_as_resolved": "12%"}, "Young's modulus": {"bar": "missed, with an error in a change of 21% (23% among films), against a bar of 11% and 64% for predicting no change", "least_change_taken_as_resolved": "26%"}, "refractive index": {"bar": "missed, with an error in a change of 4.1% among films, against a bar of 3.5% and 19% for predicting no change", "least_change_taken_as_resolved": "7%"}, "dielectric constant κ": {"bar": "missed, with an error in a change of 37% (45% among films), against a bar of 15% and 90% for predicting no change", "least_change_taken_as_resolved": "57%"}, "Tauc gap": {"bar": "missed, with an error in a change of 23%, against a bar of 9% and 39% for predicting no change", "least_change_taken_as_resolved": "26%"}, "mean bond length": {"bar": "missed, with an error in a change of 2.7% among films, against a bar of 2% and 22% for predicting no change", "least_change_taken_as_resolved": "4%"}, "mean coordination number": {"bar": "missed, with an error in a change of 13% (15% among films), against a bar of 10% and 69% for predicting no change", "least_change_taken_as_resolved": "17%"}}}, "known_limit": "In the comparison with measurements, five of nine films with much La or Zr had a calculated κ of 1.6 to 1.8 times the measured one, though two of LaLuO₃ had a third too little. So a rise in κ that comes from adding either may not be real.", "atoms_in_the_cell": {"Hf": 19, "La": 15, "O": 65, "Y": 3}, "density_g_per_cm3": 7.635, "youngs_modulus_gpa": 97.231, "mean_coordination": 6.324, "mean_bond_length_angstrom": 2.281, "formation_energy_ev_per_atom": -3.763, "static_dielectric_constant": 21.297, "refractive_index": 2.054, "tauc_gap_ev": 5.464, "bulk_modulus_gpa": 106.583, "shear_modulus_gpa": 36.066, "electronic_dielectric_constant": 4.099, "hse06_gap_between_levels_at_gamma_ev": 5.373, "failures": [], "structure_from_the_learned_potential": {"cubic_cell_side_angstrom": 11.392, "positions_angstrom": {"Hf": [[5.253, 5.35, 0.523], [5.439, 4.879, 6.669], [4.569, 9.156, 1.297], [10.829, 10.606, 4.674], [3.384, 1.02, 0.352], [2.362, 10.382, 7.026], [9.439, 2.311, 4.099], [11.085, 7.883, 6.679], [10.234, 10.211, 8.553], [8.844, 7.871, 4.139], [6.291, 2.655, 4.114], [1.499, 8.042, 3.774], [9.233, 0.276, 10.838], [1.642, 10.058, 10.216], [4.955, 0.989, 6.492], [2.102, 4.727, 0.517], [6.675, 2.403, 0.81], [8.168, 1.342, 7.083], [11.147, 6.72, 9.793]], "La": [[10.751, 3.23, 9.329], [7.637, 8.077, 10.736], [5.83, 10.963, 9.921], [3.166, 11.032, 3.784], [8.829, 5.507, 1.639], [4.908, 6.712, 3.716], [3.499, 3.107, 9.047], [7.391, 10.665, 2.63], [3.949, 7.353, 9.442], [0.354, 1.76, 1.596], [6.698, 8.168, 6.791], [10.798, 8.905, 1.233], [0.199, 4.99, 3.79], [2.169, 5.661, 6.569], [9.147, 5.036, 6.386]], "O": [[3.983, 1.019, 9.828], [3.006, 1.154, 7.197], [10.896, 10.269, 10.505], [2.074, 3.664, 5.075], [5.485, 3.208, 2.281], [8.395, 10.094, 9.661], [5.305, 2.925, 7.277], [7.662, 1.805, 2.757], [0.476, 5.043, 10.78], [5.197, 4.416, 4.683], [1.432, 3.821, 2.201], [4.006, 5.229, 8.004], [7.048, 5.628, 7.491], [10.682, 3.317, 5.349], [10.215, 8.166, 8.571], [10.109, 3.486, 2.607], [9.251, 10.817, 1.193], [5.922, 8.56, 9.008], [6.478, 6.08, 10.389], [1.047, 6.92, 8.182], [2.462, 6.367, 4.377], [5.335, 0.841, 0.823], [8.978, 9.974, 4.123], [10.483, 9.895, 6.596], [1.261, 3.416, 8.007], [0.539, 7.027, 2.368], [0.867, 10.79, 8.436], [8.96, 7.481, 6.254], [9.554, 0.905, 5.72], [1.251, 0.031, 5.513], [2.776, 1.416, 2.332], [6.849, 8.006, 4.46], [6.782, 1.109, 5.409], [4.45, 1.724, 4.59], [7.476, 1.176, 10.761], [6.431, 9.583, 0.599], [3.254, 8.554, 2.842], [4.647, 7.394, 0.4], [5.606, 3.542, 10.834], [7.912, 3.454, 5.014], [9.745, 5.308, 9.018], [9.55, 0.753, 8.551], [3.048, 9.484, 8.744], [3.664, 5.197, 1.873], [10.908, 8.326, 4.572], [11.313, 5.989, 5.987], [5.152, 10.264, 2.899], [0.879, 9.989, 3.182], [9.266, 5.889, 3.928], [1.143, 8.191, 10.755], [6.527, 5.913, 1.958], [1.531, 0.169, 0.175], [2.447, 2.852, 11.287], [9.813, 7.165, 11.256], [4.927, 6.812, 6.088], [8.107, 3.82, 0.188], [6.483, 0.345, 7.792], [4.167, 10.514, 6.033], [1.661, 8.67, 6.024], [3.578, 10.179, 11.361], [8.759, 8.009, 2.122], [8.476, 3.109, 7.926], [10.697, 0.863, 3.43], [10.448, 1.843, 11.085], [3.497, 5.309, 10.603]], "Y": [[3.373, 3.398, 3.307], [7.452, 4.371, 9.541], [1.118, 2.158, 6.215]]}}, "structure_relaxed_by_dft": {"cubic_cell_side_angstrom": 11.383, "positions_angstrom": {"Hf": [[5.245, 5.317, 0.532], [5.422, 4.864, 6.659], [4.56, 9.132, 1.292], [10.824, 10.611, 4.682], [3.387, 1.004, 0.356], [2.388, 10.388, 7.033], [9.417, 2.321, 4.089], [11.091, 7.889, 6.677], [10.221, 10.199, 8.551], [8.835, 7.89, 4.147], [6.281, 2.667, 4.091], [1.503, 8.035, 3.785], [9.241, 0.295, 10.82], [1.641, 10.049, 10.203], [4.972, 0.984, 6.48], [2.099, 4.711, 0.516], [6.677, 2.385, 0.814], [8.179, 1.336, 7.087], [11.148, 6.713, 9.783]], "La": [[10.736, 3.251, 9.309], [7.639, 8.041, 10.741], [5.839, 10.943, 9.909], [3.171, 11.002, 3.791], [8.823, 5.518, 1.637], [4.899, 6.711, 3.712], [3.464, 3.072, 9.026], [7.391, 10.629, 2.61], [3.939, 7.328, 9.442], [0.35, 1.731, 1.59], [6.67, 8.152, 6.792], [10.799, 8.917, 1.24], [0.194, 4.992, 3.781], [2.152, 5.623, 6.574], [9.13, 5.046, 6.382]], "O": [[3.978, 0.996, 9.819], [3.013, 1.138, 7.194], [10.894, 10.271, 10.494], [2.047, 3.622, 5.068], [5.483, 3.239, 2.252], [8.389, 10.078, 9.669], [5.32, 2.914, 7.301], [7.65, 1.794, 2.743], [0.478, 5.035, 10.759], [5.164, 4.406, 4.676], [1.422, 3.801, 2.193], [3.998, 5.207, 8.002], [7.025, 5.606, 7.491], [10.639, 3.345, 5.35], [10.225, 8.163, 8.571], [10.074, 3.489, 2.603], [9.306, 10.894, 1.219], [5.914, 8.566, 8.996], [6.465, 6.058, 10.376], [1.074, 6.928, 8.173], [2.435, 6.336, 4.365], [5.351, 0.825, 0.821], [8.968, 9.996, 4.142], [10.472, 9.898, 6.597], [1.252, 3.401, 7.979], [0.516, 7.028, 2.382], [0.868, 10.77, 8.42], [8.943, 7.516, 6.254], [9.592, 0.92, 5.74], [1.265, 0.014, 5.518], [2.792, 1.402, 2.332], [6.829, 8.03, 4.435], [6.814, 1.145, 5.409], [4.468, 1.713, 4.588], [7.481, 1.194, 10.729], [6.422, 9.556, 0.592], [3.255, 8.535, 2.85], [4.63, 7.367, 0.404], [5.59, 3.516, 10.818], [7.887, 3.493, 4.972], [9.76, 5.332, 8.971], [9.549, 0.756, 8.56], [3.057, 9.478, 8.745], [3.65, 5.185, 1.873], [10.898, 8.335, 4.577], [11.296, 6.001, 5.983], [5.144, 10.245, 2.891], [0.88, 9.982, 3.172], [9.253, 5.913, 3.923], [1.15, 8.178, 10.742], [6.517, 5.934, 1.957], [1.53, 0.157, 0.184], [2.45, 2.832, 11.283], [9.812, 7.148, 11.254], [4.896, 6.787, 6.091], [8.08, 3.832, 0.192], [6.504, 0.312, 7.763], [4.192, 10.498, 6.027], [1.665, 8.673, 6.001], [3.576, 10.172, 11.363], [8.738, 8.072, 2.115], [8.479, 3.113, 7.909], [10.74, 0.906, 3.475], [10.445, 1.869, 11.068], [3.496, 5.287, 10.597]], "Y": [[3.358, 3.388, 3.308], [7.382, 4.316, 9.524], [1.052, 2.133, 6.196]]}}, "run_times": ["melt and quench on the learned potential PET-MAD-S 1.6 (with VASP's single points, to correct its pressure), 6 runs (99 to 102 atoms): 8,210 to 12,075 s each on 4 vCPUs (AMD EPYC).", "r²SCAN+rVV10 relaxation in VASP, 6 runs (99 to 102 atoms): 423 to 8,536 s each on 16 vCPUs (AMD EPYC, Intel Xeon).", "r²SCAN response to a field in VASP, 4 runs (99 to 102 atoms): 2,946 to 6,048 s each on 16 vCPUs (AMD EPYC, Intel Xeon).", "r²SCAN+rVV10 force constants in VASP, 4 runs (99 to 102 atoms): 989 to 5,699 s each on 16 vCPUs (AMD EPYC, Intel Xeon).", "r²SCAN+rVV10 elastic constants in VASP, 6 runs (99 to 102 atoms): 2,252 to 5,189 s each on 16 vCPUs (AMD EPYC, Intel Xeon).", "HSE06 levels in VASP, 4 runs (99 to 102 atoms): 387 to 619 s each on 16 vCPUs (AMD EPYC, Intel Xeon).", "r²SCAN optical spectrum in VASP, 4 runs (99 to 102 atoms): 773 to 1,973 s each on 16 vCPUs (AMD EPYC, Intel Xeon)."]}